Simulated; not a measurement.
{"formula": "CaTiO3", "space_group": "Pnma", "property": "point defect", "of": {"defect": "interstitial H"}, "method": {"name": "HSE06 supercell at one k-point, with the atoms held where r²SCAN left them after a search in PBEsol, and corrected for its size", "program": "VASP 6.6.1, with our DFT code for the band gap and the permittivities, and pydefect 0.10.1 for the correction", "known_error": "Hydrogen's levels were 0.09 eV from measured ones on average in eight semiconductors, though in wide gaps it came out deep where a shallow state is also seen."}, "notes": ["Only its likeliest places were calculated, so a lower one may have been missed. Only the nearest neighbours are listed, so longer bonds may be left out.", "A shallow level's depth isn't the hybrid's own, since the model takes its mass and permittivity from the study in r²SCAN. In such a compound of Ti, HSE06's gap may be too wide as well as too narrow, and the levels' depths err with it.", "The remaining notes are on the crystal's structure and ground state.", "The gap in r²SCAN is typically 20 to 30% too narrow, by our tests."], "caution": "Some of these results are doubtful; see the notes after them.", "structure": {"cell": {"a": 5.451, "b": 7.624, "c": 5.362}, "sites": [["Ca", "4c", 0.042, 0.25, 0.4913], ["Ti", "4a", 0, 0, 0], ["O", "4c", 0.481, 0.25, 0.5768], ["O", "8d", 0.21, 0.5403, 0.7094]], "relaxed_in": "r²SCAN", "starting_structure": "a measured one from the Crystallography Open Database"}, "values": {"host_band_gap_eV": 3.92, "stable_charges": [1, 0], "transition_levels": [{"charges": "+1/0", "above_valence_band_eV": 3.92, "below_conduction_band_eV": 0.0, "kind": "shallow donor"}]}, "ground_state": {"method": "r²SCAN", "program": "our DFT code", "energy_above_hull_meV_per_atom": 0, "magnetic_order": "none"}, "notes_on_the_results": {"notes": ["By its imaginary polar vibration the perfect crystal would distort at 0 K, and these numbers are for the undistorted form.", "Charges from +1 to −1 were calculated, in a supercell of 80 atoms whose images lie 10.7 Å apart. There, at one mean-value k-point, away from Γ, VASP relaxed twelve defect structures with PBEsol, and then, with r²SCAN, the best at each charge that the defect held. A relaxation stops, often at its first step in the second functional, once it is predicted to gain under 4 meV more in the first or 8 meV in the second, and that gain is counted. One that runs out of steps may have up to 50 meV left. The size correction (after Kumagai and Oba) uses a static permittivity taken as over 200. In our DFT code's perturbation theory with r²SCAN a polar vibration is imaginary, at 34i cm⁻¹, so the crystal has no static permittivity of its own, and that vibration is taken as real and very soft.", "VASP then ran HSE06 on two of the defect's structures and on the perfect cell, with the atoms held. Those are the states that were stable in r²SCAN or might become so, and the hybrid hasn't tested any other charge. The valence-band top is the perfect cell's highest level, moved by r²SCAN's step from its k-point to the true top, and the gap of 3.9 eV is HSE06's by our DFT code.", "As the Fermi level rises through the gap, the defect's charge goes from +1 to 0. (+1/0) is shallow: no deeper state of its electron was found, and a hydrogen-like model with a calculated band mass of 0.87 free-electron masses binds it by under 0.01 eV. No negative state was found to be stable in the gap.", "Counting from the valence-band top, the study from r²SCAN's energies, in the same gap, has (+1/0) shallow, under 0.01 eV from the conduction-band bottom by a hydrogen-like model.", "At a charge of +1, it has 1 O at 0.98 Å.", "In HSE06 some of the charge is in a band at a charge of 0, so that state is left out.", "These further numbers aren't settled. A state at a charge of 0 isn't counted, since some of the charge is in a band. If it is counted, then by HSE06's own states, at +1 and 0, (+1/0) lies 0.08 eV inside the conduction band. The energy of so spread an electron depends on the cell. At its one k-point, the perfect crystal's lowest empty level lies 0.22 eV above the conduction-band bottom, and the electron gains up to 0.15 eV by exchange with itself."]}, "run_times": {"this_property": ["Our DFT code, r²SCAN single point (20 atoms, 36 k-points): 8 s on 4 vCPUs (AMD EPYC).", "Our DFT code, HSE06 single point with band energies (20 atoms, 54 k-points, bands at 3 k-points): 67 s on 16 vCPUs (AMD EPYC).", "Our DFT code, r²SCAN single point with band energies (20 atoms, 96 k-points, bands at 4 k-points): 17 s on 4 vCPUs (AMD EPYC).", "Our DFT code, r²SCAN DFPT Γ-point phonons, permittivity and Born charges with their ground state (20 atoms, 72 k-points, further k-points of its own for the field's response): 75 s on 16 vCPUs (AMD EPYC).", "Our DFT code, r²SCAN DFPT Γ-point phonons with their ground state (20 atoms, 280 k-points): 2.1 min on 16 vCPUs (AMD EPYC).", "pydefect, finite-size charge corrections, 14 runs: 2 to 3 s each on 4 vCPUs, summing to 34 s.", "Its runs, timed or not, include those on the perfect crystal, and the semilocal search for the defect's structures."]}}